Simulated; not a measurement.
{"series": "abstraction by a radical, as the face changes (reaction: CH₃(g) + H* → CH₄(g); crystal: Si; cover of the other sites: H; at a surface Si atom)", "what_changes": "the face", "about": "These values are gathered from the members' own records, and the series may have further members that aren't given here. A pair of members is compared in the methods that have both. The methods disagree on it if two put it in opposite orders, each by more than any stated margin, and it's otherwise too close to tell if one is within that margin. Signs are counted likewise. A percentage is null where the mean size is within the margin. Agreement between methods doesn't show that they're right.", "quantities": [{"quantity": "the barrier from the lowest earlier minimum on the surface to the saddle, in eV", "methods_and_checks": ["Plane-wave PAW DFT on slabs in VASP 6.6.1, with no zero-point terms. A learned potential proposed the structures, r²SCAN+rVV10 converged them, and any other method is a single point on those. This sort of step missed our check against measurements. Against 3 measured activation energies for an H atom to take hydrogen from silicon or diamond, with zero-point terms added and the lowest of our mechanisms for each, r²SCAN+rVV10 was off by 0.15 eV on average (131% of their mean size), and too low in each. Most of that error is diamond's, as silicon has almost no barrier. These checks, and any counts of repeated searches, are from calculations in our DFT code, another code. On our DFT code's structures for 81 cases, VASP's barriers and energies differed from that code's by a mean 0.016 eV in r²SCAN+rVV10 (1.4% of their mean size), by 0.009 eV or less in HSE06-D3(BJ) and RPBE (under 1%), and by 0.031 eV in rev-vdW-DF2 (3%). In the 38 quickest of 64 cases that were repeated whole, r²SCAN+rVV10's values differed by a median 0.013 eV (1%). But three of those searches ended with another path or site, and had values up to fourfold, or 1.5 eV, apart. RPBE has no dispersion term, so can put a state that dispersion binds, as it does a large adsorbed molecule, far too high. The methods' agreement is therefore also counted without it. A value “on a cluster” is a hybrid's on the slab, corrected to the named method on a cluster that is cut from it, and so isn't independent of that hybrid's."], "members": [{"member": "(001)-2×1", "r²SCAN+rVV10": 0.1, "CCSD(T) on a cluster": 0.23, "HSE06-D3(BJ)": 0.11, "rev-vdW-DF2": 0.02, "RPBE": 0.0, "ωB97M-V on a cluster": 0.21}, {"member": "(110)", "r²SCAN+rVV10": 0.07, "CCSD(T) on a cluster": 0.17, "HSE06-D3(BJ)": 0.06, "rev-vdW-DF2": -0.01, "RPBE": 0.05, "ωB97M-V on a cluster": 0.17}], "agreement": {"margin": 0.03, "all methods but CCSD(T) on a cluster and RPBE and ωB97M-V on a cluster": {"on_each_member's_sign": {"agree": 0, "disagree": 0, "too_close_to_tell": 2}, "on_each_pair's_order": {"agree": 0, "disagree": 0, "too_close_to_tell": 1}}, "all methods": {"on_each_member's_sign": {"agree": 0, "disagree": 0, "too_close_to_tell": 2}, "on_each_pair's_order": {"agree": 0, "disagree": 1}}, "HSE06-D3(BJ) against r²SCAN+rVV10": {"on_each_member's_sign": {"agree": 2, "disagree": 0}, "on_each_pair's_order": {"agree": 0, "disagree": 0, "too_close_to_tell": 1}, "mean_difference": 0.0, "mean_absolute_difference_as_percent_of_the_mean_size": 11.8, "mean_absolute_difference_in_changes_between_members_as_percent_of_their_mean_size": null}, "rev-vdW-DF2 against r²SCAN+rVV10": {"on_each_member's_sign": {"agree": 0, "disagree": 0, "too_close_to_tell": 2}, "on_each_pair's_order": {"agree": 0, "disagree": 0, "too_close_to_tell": 1}, "mean_difference": -0.08, "mean_absolute_difference_as_percent_of_the_mean_size": 94.1, "mean_absolute_difference_in_changes_between_members_as_percent_of_their_mean_size": null}, "CCSD(T) on a cluster against r²SCAN+rVV10": {"on_each_member's_sign": {"agree": 2, "disagree": 0}, "on_each_pair's_order": {"agree": 0, "disagree": 0, "too_close_to_tell": 1}, "mean_difference": 0.115, "mean_absolute_difference_as_percent_of_the_mean_size": 135.3, "mean_absolute_difference_in_changes_between_members_as_percent_of_their_mean_size": null}, "RPBE against r²SCAN+rVV10": {"on_each_member's_sign": {"agree": 1, "disagree": 0, "too_close_to_tell": 1}, "on_each_pair's_order": {"agree": 0, "disagree": 0, "too_close_to_tell": 1}, "mean_difference": -0.06, "mean_absolute_difference_as_percent_of_the_mean_size": 70.6, "mean_absolute_difference_in_changes_between_members_as_percent_of_their_mean_size": null}, "ωB97M-V on a cluster against r²SCAN+rVV10": {"on_each_member's_sign": {"agree": 2, "disagree": 0}, "on_each_pair's_order": {"agree": 0, "disagree": 0, "too_close_to_tell": 1}, "mean_difference": 0.105, "mean_absolute_difference_as_percent_of_the_mean_size": 123.5, "mean_absolute_difference_in_changes_between_members_as_percent_of_their_mean_size": null}}}, {"quantity": "the largest rise on the whole way from the reactants to the products, any desorption included, in eV", "methods_and_checks": ["Plane-wave PAW DFT on slabs in VASP 6.6.1, with no zero-point terms. A learned potential proposed the structures, r²SCAN+rVV10 converged them, and any other method is a single point on those. This sort of step missed our check against measurements. Against 3 measured activation energies for an H atom to take hydrogen from silicon or diamond, with zero-point terms added and the lowest of our mechanisms for each, r²SCAN+rVV10 was off by 0.15 eV on average (131% of their mean size), and too low in each. Most of that error is diamond's, as silicon has almost no barrier. These checks, and any counts of repeated searches, are from calculations in our DFT code, another code. On our DFT code's structures for 81 cases, VASP's barriers and energies differed from that code's by a mean 0.016 eV in r²SCAN+rVV10 (1.4% of their mean size), by 0.009 eV or less in HSE06-D3(BJ) and RPBE (under 1%), and by 0.031 eV in rev-vdW-DF2 (3%). In the 38 quickest of 64 cases that were repeated whole, r²SCAN+rVV10's values differed by a median 0.013 eV (1%). But three of those searches ended with another path or site, and had values up to fourfold, or 1.5 eV, apart. RPBE has no dispersion term, so can put a state that dispersion binds, as it does a large adsorbed molecule, far too high. The methods' agreement is therefore also counted without it. A value “on a cluster” is a hybrid's on the slab, corrected to the named method on a cluster that is cut from it, and so isn't independent of that hybrid's."], "members": [{"member": "(001)-2×1", "r²SCAN+rVV10": 0.13, "CCSD(T) on a cluster": 0.23, "HSE06-D3(BJ)": 0.17, "rev-vdW-DF2": 0.14, "RPBE": 0.07, "ωB97M-V on a cluster": 0.21}, {"member": "(110)", "r²SCAN+rVV10": 0.1, "CCSD(T) on a cluster": 0.17, "HSE06-D3(BJ)": 0.13, "rev-vdW-DF2": 0.11, "RPBE": 0.11, "ωB97M-V on a cluster": 0.17}], "agreement": {"margin": 0.03, "all methods but CCSD(T) on a cluster and RPBE and ωB97M-V on a cluster": {"on_each_member's_sign": {"agree": 2, "disagree": 0}, "on_each_pair's_order": {"agree": 0, "disagree": 0, "too_close_to_tell": 1}}, "all methods": {"on_each_member's_sign": {"agree": 2, "disagree": 0}, "on_each_pair's_order": {"agree": 0, "disagree": 1}}, "HSE06-D3(BJ) against r²SCAN+rVV10": {"on_each_member's_sign": {"agree": 2, "disagree": 0}, "on_each_pair's_order": {"agree": 0, "disagree": 0, "too_close_to_tell": 1}, "mean_difference": 0.035, "mean_absolute_difference_as_percent_of_the_mean_size": 30.4, "mean_absolute_difference_in_changes_between_members_as_percent_of_their_mean_size": null}, "rev-vdW-DF2 against r²SCAN+rVV10": {"on_each_member's_sign": {"agree": 2, "disagree": 0}, "on_each_pair's_order": {"agree": 0, "disagree": 0, "too_close_to_tell": 1}, "mean_difference": 0.01, "mean_absolute_difference_as_percent_of_the_mean_size": 8.7, "mean_absolute_difference_in_changes_between_members_as_percent_of_their_mean_size": null}, "CCSD(T) on a cluster against r²SCAN+rVV10": {"on_each_member's_sign": {"agree": 2, "disagree": 0}, "on_each_pair's_order": {"agree": 0, "disagree": 0, "too_close_to_tell": 1}, "mean_difference": 0.085, "mean_absolute_difference_as_percent_of_the_mean_size": 73.9, "mean_absolute_difference_in_changes_between_members_as_percent_of_their_mean_size": null}, "RPBE against r²SCAN+rVV10": {"on_each_member's_sign": {"agree": 2, "disagree": 0}, "on_each_pair's_order": {"agree": 0, "disagree": 0, "too_close_to_tell": 1}, "mean_difference": -0.025, "mean_absolute_difference_as_percent_of_the_mean_size": 30.4, "mean_absolute_difference_in_changes_between_members_as_percent_of_their_mean_size": null}, "ωB97M-V on a cluster against r²SCAN+rVV10": {"on_each_member's_sign": {"agree": 2, "disagree": 0}, "on_each_pair's_order": {"agree": 0, "disagree": 0, "too_close_to_tell": 1}, "mean_difference": 0.075, "mean_absolute_difference_as_percent_of_the_mean_size": 65.2, "mean_absolute_difference_in_changes_between_members_as_percent_of_their_mean_size": null}}}, {"quantity": "the saddle's energy from the gas, in eV", "methods_and_checks": ["Plane-wave PAW DFT on slabs in VASP 6.6.1, with no zero-point terms. A learned potential proposed the structures, r²SCAN+rVV10 converged them, and any other method is a single point on those. This sort of step missed our check against measurements. Against 3 measured activation energies for an H atom to take hydrogen from silicon or diamond, with zero-point terms added and the lowest of our mechanisms for each, r²SCAN+rVV10 was off by 0.15 eV on average (131% of their mean size), and too low in each. Most of that error is diamond's, as silicon has almost no barrier. These checks, and any counts of repeated searches, are from calculations in our DFT code, another code. On our DFT code's structures for 81 cases, VASP's barriers and energies differed from that code's by a mean 0.016 eV in r²SCAN+rVV10 (1.4% of their mean size), by 0.009 eV or less in HSE06-D3(BJ) and RPBE (under 1%), and by 0.031 eV in rev-vdW-DF2 (3%). In the 38 quickest of 64 cases that were repeated whole, r²SCAN+rVV10's values differed by a median 0.013 eV (1%). But three of those searches ended with another path or site, and had values up to fourfold, or 1.5 eV, apart. RPBE has no dispersion term, so can put a state that dispersion binds, as it does a large adsorbed molecule, far too high. The methods' agreement is therefore also counted without it. A value “on a cluster” is a hybrid's on the slab, corrected to the named method on a cluster that is cut from it, and so isn't independent of that hybrid's."], "members": [{"member": "(001)-2×1", "r²SCAN+rVV10": -0.02, "CCSD(T) on a cluster": 0.08, "HSE06-D3(BJ)": -0.05, "rev-vdW-DF2": -0.12, "RPBE": 0.07, "ωB97M-V on a cluster": 0.06}, {"member": "(110)", "r²SCAN+rVV10": -0.04, "CCSD(T) on a cluster": 0.07, "HSE06-D3(BJ)": -0.07, "rev-vdW-DF2": -0.13, "RPBE": 0.11, "ωB97M-V on a cluster": 0.05}], "agreement": {"margin": 0.03, "all methods but CCSD(T) on a cluster and RPBE and ωB97M-V on a cluster": {"on_each_member's_sign": {"agree": 1, "disagree": 0, "too_close_to_tell": 1}, "on_each_pair's_order": {"agree": 0, "disagree": 0, "too_close_to_tell": 1}}, "all methods": {"on_each_member's_sign": {"agree": 0, "disagree": 2}, "on_each_pair's_order": {"agree": 0, "disagree": 0, "too_close_to_tell": 1}}, "HSE06-D3(BJ) against r²SCAN+rVV10": {"on_each_member's_sign": {"agree": 1, "disagree": 0, "too_close_to_tell": 1}, "on_each_pair's_order": {"agree": 0, "disagree": 0, "too_close_to_tell": 1}, "mean_difference": -0.03, "mean_absolute_difference_as_percent_of_the_mean_size": null, "mean_absolute_difference_in_changes_between_members_as_percent_of_their_mean_size": null}, "rev-vdW-DF2 against r²SCAN+rVV10": {"on_each_member's_sign": {"agree": 1, "disagree": 0, "too_close_to_tell": 1}, "on_each_pair's_order": {"agree": 0, "disagree": 0, "too_close_to_tell": 1}, "mean_difference": -0.095, "mean_absolute_difference_as_percent_of_the_mean_size": null, "mean_absolute_difference_in_changes_between_members_as_percent_of_their_mean_size": null}, "CCSD(T) on a cluster against r²SCAN+rVV10": {"on_each_member's_sign": {"agree": 0, "disagree": 1, "too_close_to_tell": 1}, "on_each_pair's_order": {"agree": 0, "disagree": 0, "too_close_to_tell": 1}, "mean_difference": 0.105, "mean_absolute_difference_as_percent_of_the_mean_size": null, "mean_absolute_difference_in_changes_between_members_as_percent_of_their_mean_size": null}, "RPBE against r²SCAN+rVV10": {"on_each_member's_sign": {"agree": 0, "disagree": 1, "too_close_to_tell": 1}, "on_each_pair's_order": {"agree": 0, "disagree": 0, "too_close_to_tell": 1}, "mean_difference": 0.12, "mean_absolute_difference_as_percent_of_the_mean_size": null, "mean_absolute_difference_in_changes_between_members_as_percent_of_their_mean_size": null}, "ωB97M-V on a cluster against r²SCAN+rVV10": {"on_each_member's_sign": {"agree": 0, "disagree": 1, "too_close_to_tell": 1}, "on_each_pair's_order": {"agree": 0, "disagree": 0, "too_close_to_tell": 1}, "mean_difference": 0.085, "mean_absolute_difference_as_percent_of_the_mean_size": null, "mean_absolute_difference_in_changes_between_members_as_percent_of_their_mean_size": null}}}, {"quantity": "the adsorption energy, in eV", "methods_and_checks": ["Plane-wave PAW DFT on slabs in VASP 6.6.1, with no zero-point terms. A learned potential proposed the structures, r²SCAN+rVV10 converged them, and any other method is a single point on those. This sort of step missed our check against measurements. Against 3 measured activation energies for an H atom to take hydrogen from silicon or diamond, with zero-point terms added and the lowest of our mechanisms for each, r²SCAN+rVV10 was off by 0.15 eV on average (131% of their mean size), and too low in each. Most of that error is diamond's, as silicon has almost no barrier. These checks, and any counts of repeated searches, are from calculations in our DFT code, another code. On our DFT code's structures for 81 cases, VASP's barriers and energies differed from that code's by a mean 0.016 eV in r²SCAN+rVV10 (1.4% of their mean size), by 0.009 eV or less in HSE06-D3(BJ) and RPBE (under 1%), and by 0.031 eV in rev-vdW-DF2 (3%). In the 38 quickest of 64 cases that were repeated whole, r²SCAN+rVV10's values differed by a median 0.013 eV (1%). But three of those searches ended with another path or site, and had values up to fourfold, or 1.5 eV, apart. RPBE has no dispersion term, so can put a state that dispersion binds, as it does a large adsorbed molecule, far too high. The methods' agreement is therefore also counted without it. A value “on a cluster” is a hybrid's on the slab, corrected to the named method on a cluster that is cut from it, and so isn't independent of that hybrid's."], "members": [{"member": "(001)-2×1", "r²SCAN+rVV10": -0.12, "CCSD(T) on a cluster": -0.14, "HSE06-D3(BJ)": -0.16, "rev-vdW-DF2": -0.14, "RPBE": 0.07, "ωB97M-V on a cluster": -0.15}, {"member": "(110)", "r²SCAN+rVV10": -0.11, "CCSD(T) on a cluster": -0.1, "HSE06-D3(BJ)": -0.13, "rev-vdW-DF2": -0.12, "RPBE": 0.06, "ωB97M-V on a cluster": -0.12}], "agreement": {"margin": 0.03, "all methods but CCSD(T) on a cluster and RPBE and ωB97M-V on a cluster": {"on_each_member's_sign": {"agree": 2, "disagree": 0}, "on_each_pair's_order": {"agree": 0, "disagree": 0, "too_close_to_tell": 1}}, "all methods": {"on_each_member's_sign": {"agree": 0, "disagree": 2}, "on_each_pair's_order": {"agree": 0, "disagree": 0, "too_close_to_tell": 1}}, "HSE06-D3(BJ) against r²SCAN+rVV10": {"on_each_member's_sign": {"agree": 2, "disagree": 0}, "on_each_pair's_order": {"agree": 0, "disagree": 0, "too_close_to_tell": 1}, "mean_difference": -0.03, "mean_absolute_difference_as_percent_of_the_mean_size": 26.1, "mean_absolute_difference_in_changes_between_members_as_percent_of_their_mean_size": null}, "rev-vdW-DF2 against r²SCAN+rVV10": {"on_each_member's_sign": {"agree": 2, "disagree": 0}, "on_each_pair's_order": {"agree": 0, "disagree": 0, "too_close_to_tell": 1}, "mean_difference": -0.015, "mean_absolute_difference_as_percent_of_the_mean_size": 13.0, "mean_absolute_difference_in_changes_between_members_as_percent_of_their_mean_size": null}, "CCSD(T) on a cluster against r²SCAN+rVV10": {"on_each_member's_sign": {"agree": 2, "disagree": 0}, "on_each_pair's_order": {"agree": 0, "disagree": 0, "too_close_to_tell": 1}, "mean_difference": -0.005, "mean_absolute_difference_as_percent_of_the_mean_size": 13.0, "mean_absolute_difference_in_changes_between_members_as_percent_of_their_mean_size": null}, "RPBE against r²SCAN+rVV10": {"on_each_member's_sign": {"agree": 0, "disagree": 2}, "on_each_pair's_order": {"agree": 0, "disagree": 0, "too_close_to_tell": 1}, "mean_difference": 0.18, "mean_absolute_difference_as_percent_of_the_mean_size": 156.5, "mean_absolute_difference_in_changes_between_members_as_percent_of_their_mean_size": null}, "ωB97M-V on a cluster against r²SCAN+rVV10": {"on_each_member's_sign": {"agree": 2, "disagree": 0}, "on_each_pair's_order": {"agree": 0, "disagree": 0, "too_close_to_tell": 1}, "mean_difference": -0.02, "mean_absolute_difference_as_percent_of_the_mean_size": 17.4, "mean_absolute_difference_in_changes_between_members_as_percent_of_their_mean_size": null}}}, {"quantity": "the reaction energy, in eV", "methods_and_checks": ["Plane-wave PAW DFT on slabs in VASP 6.6.1, with no zero-point terms. A learned potential proposed the structures, r²SCAN+rVV10 converged them, and any other method is a single point on those. This sort of step missed our check against measurements. Against 3 measured activation energies for an H atom to take hydrogen from silicon or diamond, with zero-point terms added and the lowest of our mechanisms for each, r²SCAN+rVV10 was off by 0.15 eV on average (131% of their mean size), and too low in each. Most of that error is diamond's, as silicon has almost no barrier. These checks, and any counts of repeated searches, are from calculations in our DFT code, another code. On our DFT code's structures for 81 cases, VASP's barriers and energies differed from that code's by a mean 0.016 eV in r²SCAN+rVV10 (1.4% of their mean size), by 0.009 eV or less in HSE06-D3(BJ) and RPBE (under 1%), and by 0.031 eV in rev-vdW-DF2 (3%). In the 38 quickest of 64 cases that were repeated whole, r²SCAN+rVV10's values differed by a median 0.013 eV (1%). But three of those searches ended with another path or site, and had values up to fourfold, or 1.5 eV, apart. RPBE has no dispersion term, so can put a state that dispersion binds, as it does a large adsorbed molecule, far too high. The methods' agreement is therefore also counted without it. A value “on a cluster” is a hybrid's on the slab, corrected to the named method on a cluster that is cut from it, and so isn't independent of that hybrid's."], "members": [{"member": "(001)-2×1", "r²SCAN+rVV10": -1.17, "CCSD(T) on a cluster": -1.2, "HSE06-D3(BJ)": -1.3, "rev-vdW-DF2": -1.3, "RPBE": -1.3, "ωB97M-V on a cluster": -1.22}, {"member": "(110)", "r²SCAN+rVV10": -1.18, "CCSD(T) on a cluster": -1.21, "HSE06-D3(BJ)": -1.31, "rev-vdW-DF2": -1.31, "RPBE": -1.32, "ωB97M-V on a cluster": -1.24}], "agreement": {"margin": 0.03, "all methods but CCSD(T) on a cluster and RPBE and ωB97M-V on a cluster": {"on_each_member's_sign": {"agree": 2, "disagree": 0}, "on_each_pair's_order": {"agree": 0, "disagree": 0, "too_close_to_tell": 1}}, "all methods": {"on_each_member's_sign": {"agree": 2, "disagree": 0}, "on_each_pair's_order": {"agree": 0, "disagree": 0, "too_close_to_tell": 1}}, "HSE06-D3(BJ) against r²SCAN+rVV10": {"on_each_member's_sign": {"agree": 2, "disagree": 0}, "on_each_pair's_order": {"agree": 0, "disagree": 0, "too_close_to_tell": 1}, "mean_difference": -0.13, "mean_absolute_difference_as_percent_of_the_mean_size": 11.1, "mean_absolute_difference_in_changes_between_members_as_percent_of_their_mean_size": null}, "rev-vdW-DF2 against r²SCAN+rVV10": {"on_each_member's_sign": {"agree": 2, "disagree": 0}, "on_each_pair's_order": {"agree": 0, "disagree": 0, "too_close_to_tell": 1}, "mean_difference": -0.13, "mean_absolute_difference_as_percent_of_the_mean_size": 11.1, "mean_absolute_difference_in_changes_between_members_as_percent_of_their_mean_size": null}, "CCSD(T) on a cluster against r²SCAN+rVV10": {"on_each_member's_sign": {"agree": 2, "disagree": 0}, "on_each_pair's_order": {"agree": 0, "disagree": 0, "too_close_to_tell": 1}, "mean_difference": -0.03, "mean_absolute_difference_as_percent_of_the_mean_size": 2.6, "mean_absolute_difference_in_changes_between_members_as_percent_of_their_mean_size": null}, "RPBE against r²SCAN+rVV10": {"on_each_member's_sign": {"agree": 2, "disagree": 0}, "on_each_pair's_order": {"agree": 0, "disagree": 0, "too_close_to_tell": 1}, "mean_difference": -0.135, "mean_absolute_difference_as_percent_of_the_mean_size": 11.5, "mean_absolute_difference_in_changes_between_members_as_percent_of_their_mean_size": null}, "ωB97M-V on a cluster against r²SCAN+rVV10": {"on_each_member's_sign": {"agree": 2, "disagree": 0}, "on_each_pair's_order": {"agree": 0, "disagree": 0, "too_close_to_tell": 1}, "mean_difference": -0.055, "mean_absolute_difference_as_percent_of_the_mean_size": 4.7, "mean_absolute_difference_in_changes_between_members_as_percent_of_their_mean_size": null}}}]}